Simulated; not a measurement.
{"formula": "Mg2Nb2O7", "space_group": "C2/m", "property": "elastic stiffness", "method": {"name": "r²SCAN, from the stresses under strains of about 1% with the atoms relaxed, at 0 K", "program": "dft", "known_error": "In our tests of r²SCAN on semiconductors and insulators without moments, the bulk modulus was typically 6% from the measured one (167 crystals), and the shear modulus 4%, mostly too high (57)."}, "notes": ["The constants are the independent ones, in Voigt's notation, with x along a and y in the plane of a and b.", "The first three moduli are a polycrystal's, as Hill's means of Reuss's and Voigt's bounds, and they give the sound speeds and the Debye temperature. The hydrostatic bulk modulus is a single crystal's, in the limit of zero pressure. The minimum conductivity is Cahill's estimate of what vibrations alone would carry in the same solid fully disordered, at high temperature, and isn't the crystal's.", "An elastically stable crystal can still have unstable vibrations.", "The remaining notes are on the crystal's structure and ground state.", "In a wide-gap oxide of Ti, V, Nb, Ta, Mo or W, the gap in r²SCAN is typically 0 to 15% below the measured edge of absorption, by our tests."], "structure": {"cell": {"a": 6.596, "b": 8.725, "c": 5.274, "beta": 102.08}, "sites": [["Mg", "4g", 0, 0.3156, 0], ["Nb", "4i", 0.2536, 0, 0.3903], ["O", "2c", 0, 0, 0.5], ["O", "4i", 0.4394, 0, 0.7283], ["O", "8j", 0.2218, 0.1759, 0.1985]], "relaxed_in": "r²SCAN", "starting_structure": "a calculated one from the Alexandria database"}, "values": {"bulk_modulus_GPa": 110, "shear_modulus_GPa": 27.8, "young_modulus_GPa": 76.9, "poisson_ratio": 0.38, "elastically_stable": true, "elastic_constants_GPa": {"C11": 227, "C12": 93.9, "C13": 93.0, "C22": 117, "C23": 72.7, "C33": 190, "C44": 23.7, "C55": 27.9, "C66": 14.1, "C15": 17.9, "C25": 2.8, "C35": -4.0, "C46": 2.2}, "density_g_per_cm3": 3.88, "hydrostatic_bulk_modulus_GPa": 104, "bulk_modulus_bounds_GPa": [104, 117], "shear_modulus_bounds_GPa": [24.2, 31.4], "universal_anisotropy_index": 1.6, "bulk_over_shear_modulus": 3.97, "young_moduli_along_x_y_z_GPa": [132, 70.0, 133], "linear_compressibilities_along_x_y_z_per_TPa": [0.84, 6.42, 2.38], "longitudinal_sound_speed_km_per_s": 6.17, "transverse_sound_speed_km_per_s": 2.68, "mean_sound_speed_km_per_s": 3.02, "debye_temperature_K": 378, "minimum_lattice_thermal_conductivity_W_per_m_K": 1.1}, "ground_state": {"method": "r²SCAN", "program": "dft", "energy_above_hull_meV_per_atom": 65, "magnetic_order": "none"}, "notes_on_the_results": {"notes": ["The remaining notes are on the crystal's structure and ground state.", "Another structure of this formula, one built by analogy with a form of Mg₂V₂O₇, in space group P-1, lies 20 meV per atom below the crystal."]}, "run_times": {"this_property": ["r²SCAN relaxation in a fixed cell for the elastic constants, 9 runs (11 atoms, 144 k-points): from 7 s (5 steps) to 25 s (11 steps) on 16 vCPUs (AMD EPYC), summing to 2.0 min."]}}